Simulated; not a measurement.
{"formula": "MgMoO4", "space_group": "P2/c", "property": "relaxed structure and ground state", "method": {"name": "r²SCAN0", "program": "dft", "in_general": "The crystal is relaxed with density functional theory in a plane-wave PAW code, using r²SCAN0, a hybrid of r²SCAN with a quarter of exact exchange, with spin. DFT starts from a learned potential's guess (PET-MAD or PET-OMat) where that lies near the starting structure, and from the starting structure too where the guess goes far. A few collinear magnetic orders are tried wherever a moment survives, and the relaxation keeps the starting symmetry unless such an order lowers it. All this is at 0 K, for perfectly ordered crystals, without zero-point energy, spin–orbit coupling, a Hubbard U or long-range dispersion forces. Here r²SCAN relaxes each crystal first and searches its magnetic orders. r²SCAN0 then relaxes it again on a coarser k-mesh, and its energy is corrected to the usual mesh by the change that r²SCAN shows between the two. In HSE06, where we tested it, that leaves an error of about 2 meV per atom in an insulator, and up to 20 in a metal. Where both functionals give a crystal no moments and a gap of over 0.15 eV, and r²SCAN shows that the coarser mesh displaces its structure, that is corrected in the same way.", "caveats": ["This is the dense wolframite form. The usual form is in C2/m, and is calculated apart."]}, "values": {"volume_Å3_per_atom": 10.65, "density_g_per_cm3": 4.79, "formation_energy_eV_per_atom": -2.433, "band_gap_eV": 5.16, "least_direct_gap_eV": 5.16, "magnetic_order": "none"}, "structure": {"cell": {"a": 4.662, "b": 5.656, "c": 4.849, "beta": 90.01}, "sites": [["Mg", "2e", 0, 0.1784, 0.25], ["Mo", "2f", 0.5, 0.69, 0.25], ["O", "4g", 0.2453, 0.1223, 0.598], ["O", "4g", 0.2844, 0.3933, 0.0578]], "relaxed_in": "r²SCAN0", "starting_structure": "a calculated one from the Materials Cloud three-dimensional crystals database, as copied in the data set Massive Atomic Diversity", "before_relaxation": {"space_group": "P2/c", "cell": {"a": 4.697, "b": 5.69, "c": 4.884, "beta": 90.06}, "sites": [["Mg", "2e", 0, 0.1768, 0.25], ["Mo", "2f", 0.5, 0.6878, 0.25], ["O", "4g", 0.2428, 0.1214, 0.599], ["O", "4g", 0.2844, 0.3942, 0.0609]]}}, "notes_on_the_results": {"notes": ["Relaxed MgMoO₄: space group P2/c, 12 atoms in the primitive cell, 10.65 Å³ per atom, 4.79 g/cm³", "Neighbours: Mg has 6 O (2 at 2.03, 2 at 2.06 and 2 at 2.18 Å) [MgO₆ octahedron, angles 77 to 106°]. Mo has 6 O (2 at 1.75, 2 at 1.86 and 2 at 2.17 Å) [MoO₆ octahedron, uneven bonds, angles 73 to 106°]. O1 has 1 Mo at 1.75 Å and 2 Mg at 2.06 and 2.18 Å. O2 has 2 Mo at 1.86 and 2.17 Å and 1 Mg at 2.03 Å. The shortest Mg–Mg distance is 3.15 Å, Mo–Mo 3.24 Å and Mg–Mo 3.44 Å.", "Formation energy: −2.433 eV per atom, from hcp Mg (space group P6_3/mmc), bcc Mo (space group Im-3m) and O₂ molecules.", "Magnetism: no moments.", "r²SCAN had relaxed the crystal to 10.88 Å³ per atom.", "Band gap (r²SCAN0): 5.16 eV, direct, at the zone-boundary point k = (0, 0.5, 0). The valence bands are as high at a point near k = (0.26, 0, −0.23), to within 0.01 eV. On this structure r²SCAN's gap is 3.07 eV, from the zone-boundary point k = (0.5, 0, 0) to the zone-boundary point k = (0, 0.5, 0), and its least direct gap is 3.13 eV. Here k is in the reciprocal axes of the conventional cell."]}, "run_times": {"this_calculation": ["r²SCAN single point, 4 runs (12 atoms): from 7 s (48 k-points) to 15 s (300 k-points) on 4 vCPUs, summing to 51 s.", "r²SCAN relaxation (12 atoms, 72 k-points, 5 steps): 14 s on 4 vCPUs (AMD EPYC).", "r²SCAN0 relaxation (12 atoms, 48 k-points, 6 steps): 67 s on 16 vCPUs (Intel Xeon).", "r²SCAN single point with band energies (12 atoms, 72 k-points, bands at 163 k-points): 6 s on 16 vCPUs (AMD EPYC).", "r²SCAN single point with band energies (12 atoms, 72 k-points, bands at 20 k-points): 11 s on 4 vCPUs (Intel Xeon).", "r²SCAN0 single point with band energies (12 atoms, 48 k-points, bands at 3 k-points): 10 s on 16 vCPUs (AMD EPYC).", "Together these used 27 vCPU-minutes."]}}